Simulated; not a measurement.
{"formula": "WMo5Al2", "space_group": "P-4m2", "property": "surface energy and work function", "of": {"face": "(1 0 0)", "terminations": ["Mo, with WMoAl at 1.23 Å beneath it as cut", "Mo2Al, with Mo at 1.24 Å beneath it as cut"]}, "method": {"name": "r²SCAN on a slab", "program": "dft", "known_error": "In our r²SCAN tests, work functions were 0.2 eV too low on average and up to 0.7 (37 faces of 16 crystals), and five elements' mean surface energies within 21% of measurement; compounds' are untested."}, "notes": ["The surface stress is rough: in our test on one face of a metal, it went from 0.8 to 1.9 N/m with the mesh and the thickness.", "The cut breaks 28.5 Mo–Mo (2.47 to 3.05 Å), 20.4 Mo–Al (2.76 Å), 8.1 W–Mo (3.02 Å) and 4.1 W–Al (2.77 Å) bonds per nm², for the two new faces together.", "The slab's two sides differ, so its energy and stress are their means, and any pair of numbers is in the order of the terminations.", "The slab is bare and stoichiometric. A learned potential (PET-OMat) chose its cut and starting positions, from which r²SCAN relaxed it, with its middle held. A reconstruction may have been missed, and no other thickness was tried.", "The values leave out spin–orbit coupling."], "structure": {"cell": {"a": 4.939, "c": 4.973}, "sites": [["W", "1a", 0, 0, 0], ["Mo", "1d", 0, 0, 0.5], ["Mo", "4k", 0.2497, 0.5, 0.2484], ["Al", "2g", 0, 0.5, 0.7483]], "relaxed_in": "r²SCAN", "starting_structure": "a calculated one from the Open Quantum Materials Database", "slab": {"atoms": 24, "thickness_A": 14.8, "surface_cell": {"a": 4.94, "b": 4.97, "gamma": 90.0}}}, "values": {"mean_surface_energy_J_per_m2": 3.0, "work_function_eV": [4.15, 4.64], "mean_tensile_surface_stress_averaged_over_directions_N_per_m": 2.6, "outer_atoms_move_out_from_slab_middle_A": [{"Mo": -0.15}, {"Mo": -0.19, "Al": 0.07}]}, "ground_state": {"method": "r²SCAN", "program": "dft", "energy_above_hull_meV_per_atom": 5, "magnetic_order": "none"}, "notes_on_the_results": {"notes": ["Another cut of this face gives 2.99 J/m², as the mean of its two sides."]}, "run_times": {"this_property": ["The learned potential PET-OMat, first guess at the structure, which DFT may not use (8 atoms): 12 s on 4 vCPUs (AMD EPYC).", "The learned potential PET-OMat, screening and relaxations of candidate slabs, 3 runs (at most 112 atoms): from 52 s (1 face) to 3.1 min (12 faces) on 16 vCPUs (AMD EPYC), summing to 4.8 min.", "r²SCAN relaxation in a fixed cell, 6 runs (cell with vacuum): from 32 s (24 atoms, 64 k-points, 5 steps) to 5.6 min (48 atoms, 36 k-points, 10 steps) on 16 vCPUs, summing to 10 min.", "r²SCAN single point, 8 runs: from 31 s (24 atoms, 88 k-points, cell with vacuum) to 2.9 min (48 atoms, 64 k-points, cell with vacuum) on 16 vCPUs, summing to 9.1 min.", "r²SCAN single point, 3 runs (8 atoms): from 20 s (1,694 k-points) to 40 s (1,672 k-points) on 4 vCPUs (AMD EPYC), summing to 86 s.", "Together these used 6.5 vCPU-hours.", "These runs were for 6 cuts of its faces together."]}}